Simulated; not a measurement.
{"formula": "NiPd14Ga", "space_group": "Amm2", "property": "plasma frequency and Fermi velocity", "method": {"name": "r²SCAN", "program": "The DFT code and BoltzTraP2 26.3.1", "known_error": "In our tests on 28 metals, its plasma frequencies missed the measured ones by 13% in the median and were mostly too high, most of all in the magnets Fe and FeSn, at 1.7 and 2.6 times the measured."}, "notes": ["BoltzTraP2 interpolated the bands from 7568 irreducible k-points. The sums over the Fermi surface are at 300 K, without spin–orbit coupling. The plasma frequency is Drude's, unscreened. All electrons are taken to have one mean free path λ, which isn't calculated. Correlations that make electrons heavier are left out.", "These are the figures of the magnetic order that is given, and can change much with that order.", "The remaining notes are on the crystal's structure and ground state.", "r²SCAN can give a metal moments that are too large, or that the real one lacks, and can choose the wrong order."], "values": {"plasma_frequency_eV": 3.87, "rms_fermi_velocity_1e5_m_per_s": 2.81, "resistivity_times_mean_free_path_1e-16_ohm_m2": 11.5, "lowest_plasma_frequency_eV": 3.03, "highest_plasma_frequency_eV": 4.55, "resistivity_times_mean_free_path_along_best_axis_1e-16_ohm_m2": 8.33, "resistivity_times_mean_free_path_along_worst_axis_1e-16_ohm_m2": 17.4, "spin_polarisation_of_current_percent": 15}, "structure": {"cell": {"a": 8.976, "b": 5.555, "c": 9.435}, "sites": [["Ni", "2a", 0, 0, 0], ["Pd", "2b", 0.5, 0, 0.1403], ["Pd", "2b", 0.5, 0, 0.6407], ["Pd", "4c", 0.2505, 0, 0.3124], ["Pd", "4c", 0.2503, 0, 0.8134], ["Pd", "4d", 0, 0.2505, 0.2494], ["Pd", "4e", 0.5, 0.2498, 0.3925], ["Pd", "8f", 0.2356, 0.2493, 0.5602], ["Ga", "2a", 0, 0, 0.4902]], "relaxed_in": "r²SCAN", "starting_structure": "a calculated one from the Alexandria database"}, "ground_state": {"method": "r²SCAN", "program": "dft", "energy_above_hull_meV_per_atom": 36, "magnetic_order": "ferromagnetic"}, "notes_on_the_results": {"notes": ["The plasma frequency is 4.55 eV along b, 3.88 along c and 3.03 along a, with a root mean square of 3.87.", "The resistivity times λ is 8.33 × 10⁻¹⁶ Ω m² along b, 11.9 along c and 17.4 along a, with a harmonic mean of 11.5.", "The mean plasma frequency is 2.94 eV for the majority spin and 2.52 eV for the minority spin, which add in squares. In these sums the two spins have 0.19 and 0.88 states per eV and atom, with root-mean-square velocities of 5.04 and 2.02 × 10⁵ m/s. With one relaxation time, the current's spin polarisation is 15%, in favour of the majority spin."]}, "run_times": {"this_property": ["r²SCAN single point with band energies, 58 runs (16 atoms, 1,008 k-points, spin-polarised): from 2.4 min (bands at 160 k-points) to 9.2 min (bands at 255 k-points) on 16 vCPUs, summing to 4.9 h.", "BoltzTraP2, band interpolation and Boltzmann transport, 5 runs (16 atoms, 42 bands): from 7 s (70 irreducible k-points) to 61 s (2,802 irreducible k-points) on 4 vCPUs (AMD EPYC), summing to 1.7 min.", "BoltzTraP2, band interpolation and Boltzmann transport (16 atoms, 42 bands, 7,568 irreducible k-points): 4.3 min on 32 vCPUs (Intel Xeon).", "Together these used 81 vCPU-hours."]}}